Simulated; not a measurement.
{"formula": "Sc2FeCu", "space_group": "P4/mmm", "property": "relaxed structure and formation energy", "method": {"name": "r²SCAN", "program": "dft", "known_error": "On magnetic metals in our tests, it missed measured formation enthalpies by 0.08 eV per atom and volumes by 2% on average. Its competing phases and elements may have used any of our builds. Put on one zero, their energies agreed within 0.13 meV per atom in nine of ten, but about one magnetic run in fifty ended in another state."}, "notes": ["A learned potential took the relaxation's first steps, and DFT finished it. No distortion of lower symmetry was looked for, except any that an order of spins or orbitals brings, so the crystal may be unstable against one.", "The hull is built from a list of measured and predicted phases of these elements, in the same method. Most of those were relaxed by a learned potential and then loosely by DFT, which in a few left the potential's cell as it was.", "In our tests the cohesive energies of 22 transition metals missed by 0.4 eV per atom on average, and a compound carries its elements' errors in proportion.", "The states at the Fermi level are averaged over about 0.1 eV.", "The formation energy is relative to hcp Sc (ferromagnetic in r²SCAN, unlike the real metal; the moments lower that metal by about 40 meV per Sc atom), ferromagnetic bcc Fe and fcc Cu.", "r²SCAN puts the magnetic metals Cr, Fe and Co too low in energy beside many of their compounds, so one that has been made can seem unstable, most of all where that element is among its competing phases. In our tests, the formation energies of CoSb, Co₂P, Zr₂Co, HfCo₂, FeGe, FeSi and Cr₃Si lay about 0.1 to 0.2 eV per atom above measured ones, but those of Pt's alloys with Cr or Fe (CrPt₃, FePt, FePt₃ and Fe₃Pt) lay about as far below.", "r²SCAN can give a metal moments that are too large, or that the real one lacks, and can choose the wrong order."], "values": {"formation_energy_eV_per_atom": -0.094, "energy_above_hull_meV_per_atom": 112, "cohesive_energy_eV_per_atom": 4.25, "band_gap_eV": 0.0, "states_at_fermi_level_per_eV_per_atom": 0.98, "unenhanced_sommerfeld_coefficient_mJ_per_K2_per_mol_of_atoms": 2.32, "density_g_per_cm3": 5.17, "volume_Å3_per_atom": 16.81, "magnetic_order": "ferromagnetic", "kind_of_order_is_decided_in_this_method": true, "net_moment_μB_per_formula_unit": 1.26, "dimensions_of_bonding": 3, "is_polar": false, "nearest_neighbours_Å": {"Sc–Fe": 2.77, "Sc–Cu": 2.82}, "neighbours": {"Sc": "4 Fe at 2.77 Å, 4 Cu at 2.82 Å and 6 Sc (4 at 3.19, 1 at 3.22 and 1 at 3.37 Å)", "Fe": "8 Sc at 2.77 Å, 4 Fe at 3.19 Å and 2 Cu at 3.29 Å", "Cu": "8 Sc at 2.82 Å, 4 Cu at 3.19 Å and 2 Fe at 3.29 Å"}, "lowest_mixture_of_other_formulas": [{"formula": "Sc2Cu", "space_group": "Pnma", "share_of_atoms": 0.375, "formation_energy_eV_per_atom": -0.205, "structure_is_by_analogy": true}, {"formula": "ScFe2", "space_group": "Fd-3m", "share_of_atoms": 0.375, "formation_energy_eV_per_atom": -0.164, "structure_is_from": "the Materials Project"}, {"formula": "ScCu", "space_group": "Pm-3m", "share_of_atoms": 0.25, "formation_energy_eV_per_atom": -0.27, "structure_is_from": "the Materials Project"}], "energy_above_that_mixture_meV_per_atom": 112}, "structure": {"cell": {"a": 3.194, "c": 6.588}, "sites": [["Sc", "2g", 0, 0, 0.2446], ["Fe", "1c", 0.5, 0.5, 0], ["Cu", "1d", 0.5, 0.5, 0.5]], "relaxed_in": "r²SCAN", "before_relaxation": {"source": "a calculated one from the Alexandria database", "space_group": "P4/mmm", "cell": {"a": 3.141, "c": 6.594}, "sites": [["Sc", "2g", 0, 0, 0.2285], ["Fe", "1c", 0.5, 0.5, 0], ["Cu", "1d", 0.5, 0.5, 0.5]]}}, "notes_on_the_results": {"notes": ["Another structure of this formula, one built by analogy with a form of Sc₂RuCu, in space group Fm-3m, lies 42 meV per atom above the crystal."]}, "run_times": {"relaxation_and_ground_state": ["The learned potential PET-OMat, first guess at the structure, which DFT may not use (4 atoms): 7 s on 4 vCPUs (AMD EPYC).", "r²SCAN single point, 14 runs: from 8 s (4 atoms, 150 k-points, spin-polarised) to 35 s (16 atoms, 162 k-points, spin-polarised, light settings) on 4 vCPUs (AMD EPYC), summing to 4.5 min.", "r²SCAN single point, 2 runs (spin-polarised): 14 s (8 atoms, 640 k-points) and 20 s (16 atoms, 180 k-points, light settings) on 16 vCPUs (AMD EPYC).", "r²SCAN relaxation, 2 runs (4 atoms): 11 s (512 k-points, 6 steps) and 31 s (576 k-points, spin-polarised, 8 steps) on 4 vCPUs (AMD EPYC).", "r²SCAN relaxation, 6 runs: from 6 s (4 atoms, 3,150 k-points, 6 steps) to 38 s (4 atoms, 3,150 k-points, spin-polarised, 10 steps) on 16 vCPUs (AMD EPYC), summing to 2.3 min.", "r²SCAN single point, 3 runs (spin-polarised, light settings): from 27 s (4 atoms, 648 k-points) to 4.9 min (8 atoms, 288 k-points) on 4 vCPUs (AMD EPYC), summing to 5.8 min.", "r²SCAN single point with band energies (4 atoms, 3,150 k-points, bands at 288 k-points, spin-polarised): 12 s on 16 vCPUs (AMD EPYC).", "Together these used 93 vCPU-minutes."]}}